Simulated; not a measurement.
{"property": "core-level binding energies and their shifts (XPS)", "molecule": "Pt(MeCp)Me3", "molecule_name": "trimethyl(methylcyclopentadienyl)platinum", "structure_from": "One conformer of a single free molecule, which r²SCAN+rVV10 in our DFT code relaxed from the learned potential OrbMol's. Some such vapours are largely dimers, and some of these compounds may never have been made.", "series": ["Core levels of compounds of Pt, as free molecules, changing the ligands"], "definition": "A binding energy is the energy that takes one electron out of that atom's core shell, with the other electrons relaxed and the nuclei held, as in the main line of an X-ray photoelectron spectrum (XPS). It counts from the vacuum level. A shift is this line less the other, so that a positive one is a higher binding energy. Its initial-state part is the change in the depth of the shell's Kohn–Sham level without a hole, and its final-state part is the rest, which is negative where the hole is better screened. Satellites, multiplets and vibrations are left out.", "method": "Plane-wave PAW DFT in VASP 6.6.1, in r²SCAN, HSE06, RPBE and PBEsol, all on that one structure, with a cutoff of 450 eV, real-space projectors, Gaussian smearing of 0.05 eV and a cube 17 Å wide, with the Coulomb kernel cut off. The PAW files are Pt, C and H. Each energy is the difference of two self-consistent total energies, with and without the hole (ΔSCF). The hole is spherical and has no spin, and the rest of the core is frozen. The runs have no spin. The electron leaves the molecule. With a hole the bands' fillings are held, with few or no empty bands, so VASP's warnings of too few bands and of their order are expected. The energy is minimised until a step gains under 3 meV, or for at most 40 steps (twice, if those still gain over 30), in PBEsol from the ground state's orbitals, and then in each other functional from the last one's. That aims at the state which grows out of the ground state, though where the hole pulls an empty level down, electrons can drift into it. Charges are Bader's, from critic2, and count the hole's own. They're only a rough guide to a shift, since a hole makes its atom's basin swell, and the border between two atoms of one element moves easily.", "scale": "The calculation gives only differences, so each functional is made to match one measured line of each element, which no shift depends on: Pt 4f7/2 at 71.07 eV from the Fermi level in platinum (as given by NIST Technical Note 1289), with HSE06 made to match r²SCAN on Pt(MeCp)Me3 gas instead; C 1s at 290.84 eV in CH4 gas (as given by Wang and Chong, 2025). ", "known_errors": "Our lab check was on free molecules. r²SCAN missed 90 measured shifts between two gases or two atoms of one by 0.14 eV on average, or 7% of their mean size (HSE06 by 0.16 eV, RPBE by 0.21 eV and PBEsol by 0.17 eV), and by 0.8 at most, and had the right sign in 86 of the 86 of 0.2 eV or more. That met our own marks. It didn't cover all of this molecule's elements. A transition metal's own line in a compound is less sure: r²SCAN missed 6 measured shifts of Ti, Cr, Fe and Co between gases by 0.45 eV on average, or 18% (HSE06 by 0.30 eV). The scale of Pt is set in a metallic crystal, and carries over to other materials less well. On such scales r²SCAN's binding energies of gases were off from measurements by -0.1 to +0.1 eV for Sn, -1.2 to -0.3 eV for Ti, -1.1 to -0.3 eV for Cr, +0.3 to +0.4 eV for Fe and +0.2 to +0.9 eV for Co (at most 0.3%), and no other element was tested. A distance between such a line and another element's has that error too, and shifts between like compounds should be surer. On the molecules by which we chose the PAW files, r²SCAN's shifts differed on average from those of all-electron PySCF, whose whole core relaxes, by 0.03 eV for Pt (2%; 3 molecules; 0.05 eV in the final-state part alone) and 0.05 eV for C (1%; 10 molecules; 0.03 eV in the final-state part alone). A line also depends on its structure: bonds 0.02 Å shorter moved one molecule's Hf 4f by 0.22 eV.", "lines": [{"line": "Pt 4f7/2", "atom": "Pt1", "which_is": "Pt bonded to 8 C", "atoms_like_it_with_itself": 1, "bond_lengths_ang": {"C": "2.06 to 2.35"}, "binding_energy_eV": {"r²SCAN": 79.0, "HSE06": 79.0, "RPBE": 78.72, "PBEsol": 78.7}, "in_r²SCAN": {"bader_charge_without_and_with_the_hole_e": [0.48, 0.45]}}, {"line": "C 1s", "atom": "C2", "which_is": "C bonded to H, 2 C and Pt", "atoms_like_it_with_itself": 2, "bond_lengths_ang": {"H": [1.08], "C": [1.43, 1.43], "Pt": [2.33]}, "binding_energy_eV": {"r²SCAN": 289.97, "HSE06": 290.06, "RPBE": 289.91, "PBEsol": 290.1}, "shifts": [{"from": "free CH4's C bonded to 4 H", "eV": {"r²SCAN": -0.87, "HSE06": -0.78, "RPBE": -0.93, "PBEsol": -0.74}, "initial-state_part_in_r²SCAN_eV": 0.98, "final-state_part_in_r²SCAN_eV": -1.85}], "in_r²SCAN": {"bader_charge_without_and_with_the_hole_e": [-0.12, -1.24]}}, {"line": "C 1s", "atom": "C3", "which_is": "C bonded to 3 C and Pt", "atoms_like_it_with_itself": 1, "bond_lengths_ang": {"C": [1.42, 1.43, 1.49], "Pt": [2.35]}, "binding_energy_eV": {"r²SCAN": 290.53, "HSE06": 290.64, "RPBE": 290.45, "PBEsol": 290.68}, "shifts": [{"from": "free CH4's C bonded to 4 H", "eV": {"r²SCAN": -0.31, "HSE06": -0.2, "RPBE": -0.39, "PBEsol": -0.16}, "initial-state_part_in_r²SCAN_eV": 1.55, "final-state_part_in_r²SCAN_eV": -1.86}], "in_r²SCAN": {"bader_charge_without_and_with_the_hole_e": [-0.1, -1.19]}}, {"line": "C 1s", "atom": "C4", "which_is": "C bonded to 3 H and C", "atoms_like_it_with_itself": 1, "bond_lengths_ang": {"H": [1.09, 1.09, 1.09], "C": [1.49]}, "binding_energy_eV": {"r²SCAN": 290.81, "HSE06": 290.82, "RPBE": 290.73, "PBEsol": 290.8}, "shifts": [{"from": "free CH4's C bonded to 4 H", "eV": {"r²SCAN": -0.03, "HSE06": -0.02, "RPBE": -0.11, "PBEsol": -0.04}, "initial-state_part_in_r²SCAN_eV": 0.77, "final-state_part_in_r²SCAN_eV": -0.8}], "in_r²SCAN": {"bader_charge_without_and_with_the_hole_e": [0.14, -1.11]}}, {"line": "C 1s", "atom": "C5", "which_is": "C bonded to H, 2 C and Pt", "atoms_like_it_with_itself": 2, "bond_lengths_ang": {"H": [1.08], "C": [1.41, 1.43], "Pt": [2.33]}, "binding_energy_eV": {"r²SCAN": 290.2, "HSE06": 290.29, "RPBE": 290.13, "PBEsol": 290.31}, "shifts": [{"from": "free CH4's C bonded to 4 H", "eV": {"r²SCAN": -0.64, "HSE06": -0.55, "RPBE": -0.71, "PBEsol": -0.53}, "initial-state_part_in_r²SCAN_eV": 1.18, "final-state_part_in_r²SCAN_eV": -1.82}], "in_r²SCAN": {"bader_charge_without_and_with_the_hole_e": [-0.17, -1.22], "range_of_the_like_atoms'_initial-state_shifts_from_this_one_eV": [0.0, 0.07]}}, {"line": "C 1s", "atom": "C6", "which_is": "C bonded to 3 H and Pt", "atoms_like_it_with_itself": 3, "bond_lengths_ang": {"H": [1.09, 1.09, 1.09], "Pt": [2.06]}, "binding_energy_eV": {"r²SCAN": 289.27, "HSE06": 289.29, "RPBE": 289.25, "PBEsol": 289.38}, "shifts": [{"from": "free CH4's C bonded to 4 H", "eV": {"r²SCAN": -1.57, "HSE06": -1.55, "RPBE": -1.59, "PBEsol": -1.46}, "initial-state_part_in_r²SCAN_eV": 0.1, "final-state_part_in_r²SCAN_eV": -1.67}], "in_r²SCAN": {"bader_charge_without_and_with_the_hole_e": [-0.02, -1.03], "range_of_the_like_atoms'_initial-state_shifts_from_this_one_eV": [-0.02, 0.04]}}], "agreement_of_the_functionals": {"shifts_whose_sign_they_agree_on": 4, "shifts_whose_sign_they_disagree_on": 0, "other_shifts_within_0.1_eV_of_zero_in_one_or_more": 1, "their_mean_span": "0.16 eV, or 24% of the shifts' mean size"}, "structure": {"about": "In Å. The atoms with lines are numbered.", "atoms": ["Pt1 0.00 0.00 0.00", "C2 -2.02 -1.15 0.02", "C3 -1.90 -0.50 1.29", "C4 -1.83 -1.18 2.62", "C5 -2.01 1.12 -0.36", "C6 1.12 -0.79 -1.53", "C -1.88 0.90 1.05", "C -2.10 -0.14 -0.99", "H -2.08 -2.22 -0.13", "H -1.34 -0.54 3.35", "H -1.27 -2.12 2.56", "H -2.83 -1.41 2.98", "H -1.80 1.66 1.82", "H -2.03 2.08 -0.85", "H -2.19 -0.31 -2.05", "C 1.36 -0.89 1.26", "H 1.14 -0.58 2.28", "H 2.39 -0.61 1.02", "H 1.26 -1.97 1.18", "C 1.34 1.56 -0.07", "H 1.40 2.03 0.91", "H 0.98 2.29 -0.80", "H 2.33 1.23 -0.37", "H 1.09 -0.12 -2.39", "H 2.16 -0.94 -1.24", "H 0.69 -1.76 -1.81"]}, "run_times": ["the ground state of a molecule in VASP, in PBEsol and then RPBE and then r²SCAN and then HSE06 (26 atoms): 247 s on 16 vCPUs (AMD EPYC).", "a core hole of a molecule in VASP, in PBEsol and then RPBE and then r²SCAN and then HSE06, 6 runs (26 atoms): 200 to 422 s each on 16 vCPUs (AMD EPYC, Intel Xeon)."]}